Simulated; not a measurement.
{"formula": "NiNpSn2O8", "space_group": "Cmmm", "property": "effective masses", "method": {"name": "r²SCAN+U without spin–orbit coupling or phonons, as the bare bands' conductivity masses, averaged over each edge's carriers at 300 K", "program": "The DFT code and BoltzTraP2 26.3.1"}, "notes": ["A carrier's mass is the harmonic mean over directions.", "The distance to the next band is the least at one k-point, among the states within 0.1 eV of the edge.", "The masses are averaged over magnetic domains.", "The moments are held in their order, which a real crystal may have lost at 300 K. Another order, even of nearly the same energy, can halve or double a heavy mass.", "Values are capped at 50 mₑ. A heavier mass is only rough, and the interpolation's noise can make it far too light.", "These masses can depend strongly on the U, and with the same U two codes differed by a quarter in one of our tests. Real carriers in such a crystal may hop as small polarons, which are left out.", "In reality an actinide's 5f bands are much changed by spin–orbit coupling and by correlation, which are left out, so the figures for any edge that is made of them are only a rough guide.", "The remaining notes are on the crystal's structure and ground state.", "A partly filled 5f shell has several states in r²SCAN, and a calculation can end in one that is up to 0.1 eV per atom above the lowest, with another gap and another ranking of the magnetic orders.", "The ground state's moments on neptunium are the spins alone, without the orbital moments that spin–orbit coupling brings. The real moments on neptunium, and their order, may be quite different, or they may vanish.", "r²SCAN puts the filled 5f levels of neptunium too high and the empty ones too low, so the real gap may be much wider than r²SCAN's, as it was by 1.5 to 2 eV in our tests of three dioxides.", "With spin–orbit coupling a gap in r²SCAN+U is usually too narrow, so it needn't be nearer the real one than the gap without.", "r²SCAN+U can choose the wrong magnetic order, or give one to a crystal that really has none."], "caution": "Some of these results are doubtful; see the notes after them.", "values": {"electron_mass_mₑ": 3.9, "electron_masses_by_direction_mₑ": {"along b": 2.0, "along a": 3.6, "along c": "over 50"}, "electron_density_of_states_mass_mₑ": 6.2, "effective_density_of_conduction_states_at_300_K_per_cm3": 3.8e+20, "distance_to_the_next_conduction_band_of_its_spin_eV": 0.13, "hole_mass_mₑ": "over 50", "hole_masses_by_direction_mₑ": {"along a": "over 50", "along b": "over 50", "along c": "over 50"}, "hole_density_of_states_mass_mₑ": 27, "effective_density_of_valence_states_at_300_K_per_cm3": 3.5e+21, "distance_to_the_next_valence_band_of_its_spin_eV": 0.08}, "structure": {"cell": {"a": 6.885, "b": 6.899, "c": 6.265}, "sites": [["Ni", "2a", 0, 0, 0], ["Np", "2d", 0, 0, 0.5], ["Sn", "4l", 0, 0.5, 0.2402], ["O", "4i", 0, 0.303, 0], ["O", "4j", 0, 0.313, 0.5], ["O", "8o", 0.1942, 0, 0.2586]], "relaxed_in": "r²SCAN+U (U = 2.4 eV on Ni)", "starting_structure": "a calculated one from the Alexandria database"}, "ground_state": {"method": "r²SCAN+U", "program": "dft", "energy_above_hull_meV_per_atom": 47, "magnetic_order": "antiferromagnetic"}, "notes_on_the_results": {"notes": ["Electrons: 2.04 mₑ along b, 3.65 along a and 330 along c, with a harmonic mean of 3.91. Their density-of-states mass, with all bands and valleys, is 6.17 mₑ. At the edge's own wavevector, the next band of its spin lies 0.31 eV higher. Among the states within 0.1 eV of the edge, that vertical distance falls to about 0.13 eV.", "Holes: 130 mₑ along a, 130 along b and 530 along c, with a harmonic mean of 170. Their density-of-states mass, with all bands and valleys, is 26.7 mₑ. At the edge's own wavevector, the next band of its spin lies 0.08 eV lower. Among the states within 0.1 eV of the edge, that vertical distance is no smaller.", "The gap of these bands, 1.84 eV, is well under HSE06's, 3.15, so their edges may be other states than the real ones, or have other shapes.", "The magnetic cell is twice as large as the crystal's primitive cell. That folds the bands, so the next band can be the same one, brought from another wavevector."], "on_the_method": {"known_error": "We have no test on magnets or on bands as narrow as its electrons' and holes', whose masses depend strongly on the functional and the U, and whose real carriers often hop as small polarons."}}, "run_times": {"this_property": ["r²SCAN+U single point with band energies, 6 runs (24 atoms, 128 k-points, spin-polarised): from 42 s (bands at 1 k-point) to 3.5 min (bands at 320 k-points) on 16 vCPUs, summing to 9.5 min.", "BoltzTraP2, band interpolation and Boltzmann transport (24 atoms, 18 bands, 279 irreducible k-points): 8 s on 4 vCPUs (Intel Xeon).", "Together these used 2.5 vCPU-hours."]}}